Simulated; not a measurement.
{"formula": "RbLi2(BH4)3", "space_group": "P6_222", "property": "Seebeck coefficient against doping and temperature", "of": {"carriers": "holes"}, "method": {"name": "Boltzmann equation at a constant relaxation time, on r²SCAN's bands with spin–orbit coupling", "program": "The DFT code and BoltzTraP2 26.3.1", "known_error": "In our only tests with gaps over 1 eV in r²SCAN, on three oxides and TiCoSb, whose gaps reach 2.2 eV, it fell short of all 14 measured coefficients, typically by a third. Our checks add no k-points between the lines that a note describes, so a value can occasionally be off by several times what they show, above all where many bands cross near an edge, as in a supercell."}, "notes": ["Each mass is that of one parabolic band with as many holes and the same conductivity or Seebeck coefficient.", "The values without an axis are for grains of all orientations side by side.", "While one sign of carrier conducts, the coefficient depends on how the relaxation time changes with energy, and not on its length. The second set of values has scattering in proportion to the density of states, which in doped crystals missed measurements by more, nearly always falling short, and sometimes had the wrong sign.", "Doping only moves the Fermi level in the static crystal's bands, which is crude at 10²¹ per cm³. Phonon drag and polarons are left out, and whether the crystal can be so doped or so heated isn't calculated.", "The remaining notes are on the crystal's structure and ground state.", "The gap in r²SCAN is typically 20 to 30% too narrow, by our tests."], "caution": "Some of these results are doubtful; see the notes after them.", "structure": {"cell": {"a": 7.314, "c": 11.61}, "sites": [["Rb", "3c", 0.5, 0, 0], ["Li", "6i", 0.1345, 0.269, 0], ["B", "3b", 0, 0, 0.5], ["B", "6f", 0.5, 0, 0.2946], ["H", "12k", 0.0395, 0.1524, 0.7739], ["H", "12k", 0.0769, 0.4226, 0.3091], ["H", "12k", 0.1403, 0.507, 0.9011]], "relaxed_in": "r²SCAN", "starting_structure": "a calculated one from the Materials Cloud three-dimensional crystals database, as copied in the data set Massive Atomic Diversity"}, "values": {"net_doping_per_cm3": [1e+18, 1e+19, 1e+20, 1e+21], "seebeck_coefficient_microvolt_per_K": {"300 K": [584, 386, 195, 62], "600 K": [706, 508, 314, 151], "900 K": [788, 590, 393, 211]}, "seebeck_coefficient_with_scattering_by_density_of_states_microvolt_per_K": {"300 K": [534, 336, 142, -24], "600 K": [630, 431, 234, 51], "900 K": [698, 500, 302, 112]}, "seebeck_coefficient_by_axis_microvolt_per_K": {"a": {"300 K": [582, 384, 193, 60], "600 K": [705, 507, 313, 151], "900 K": [786, 588, 391, 209]}, "c": {"300 K": [null, null, null, 76], "600 K": [null, null, null, 153], "900 K": [null, null, null, null]}}, "conductivity_over_relaxation_time_1e18_per_ohm_m_s": {"300 K": [0.013, 0.13, 1.2, 6.3], "600 K": [0.0067, 0.066, 0.63, 4.5], "900 K": [0.0039, 0.039, 0.39, 3.3]}, "conductivity_over_relaxation_time_by_axis_1e18_per_ohm_m_s": {"a": {"300 K": [0.018, 0.18, 1.7, 8.3], "600 K": [0.009, 0.09, 0.86, 6.0], "900 K": [0.0053, 0.053, 0.52, 4.4]}, "c": {"300 K": [null, null, null, 2.2], "600 K": [null, null, null, 1.4], "900 K": [null, null, null, null]}}, "fermi_level_below_the_valence_band_top_eV": {"300 K": [-0.12, -0.06, 0.01, 0.11], "600 K": [-0.31, -0.19, -0.07, 0.06], "900 K": [-0.55, -0.37, -0.19, 0.0]}, "conductivity_mass_in_electron_masses": {"300 K": [2.1, 2.1, 2.3, 4.5], "600 K": [4.2, 4.2, 4.4, 6.3], "900 K": [7.1, 7.2, 7.3, 8.7]}, "seebeck_mass_in_electron_masses": {"300 K": [2.0, 2.0, 2.0, 2.1], "600 K": [2.6, 2.6, 2.6, 3.1], "900 K": [3.3, 3.3, 3.3, 3.5]}, "highest_power_factor_over_relaxation_time_1e10_W_per_m_K2_s": {"300 K": 4.8, "600 K": 10, "900 K": 14}, "doping_at_that_power_factor_per_cm3": {"300 K": 1e+20, "600 K": 1e+21, "900 K": 1e+21}, "seebeck_coefficient_at_that_power_factor_microvolt_per_K": {"300 K": 169, "600 K": 151, "900 K": 211}, "gap_of_these_bands_eV": 6.93}, "ground_state": {"method": "r²SCAN", "program": "dft", "energy_above_hull_meV_per_atom": 7, "magnetic_order": "none"}, "notes_on_the_results": {"notes": ["The bands have a gap of 6.93 eV, against a gap of 6.93 eV without spin–orbit coupling.", "Within 0.3 eV of their top, the valence bands have maxima at Γ (one valley), at A (one valley, 0.04 eV lower), at Γ (one valley, 0.17 eV lower), at Γ (one valley, shared by 2 bands, 0.20 eV lower) and further off at other points. Valleys with a barrier of under 15 meV between them count as one. Where two bands cross, the interpolation can make the crossing look like a valley.", "The sums count the calculated bands' states within 1.2 eV of the band edges, with BoltzTraP2's limit on the Fermi function's argument (fd._FD_XMAX) set to 60. For the second set, our script finds the mean squared velocity at each energy in bins of 0.005 meV, on up to eight randomly shifted k-meshes.", "BoltzTraP2 interpolated the bands from 54 k-points that symmetry leaves distinct, and misses further points near the edges by about 4 meV. The crystal's lattice planes lie up to 11.6 Å apart, so each k-point near a band edge was put on a line of 16 across the zone, at right angles to those planes. As a check, the sums were repeated with lines of half as many, and with a Fourier series that is smoother from one line to the next, each time with other random shifts. That changes the given tables of Seebeck coefficients and conductivities by 5% or less, with a coefficient's size taken as at least 86 μV/K and at most 500. Any that it changes by over 5%, or doesn't give, is null, as is an axis's coefficient wherever its conductivity is. So is any mass or power factor that rests on one, or itself changes by over 10%, or whose best doping isn't settled.", "The highest power factor is sought among the dopings of 10¹⁷ to 10²¹ per cm³ that give the coefficient the carriers' own sign, and leave the Fermi level within 0.5 eV of the gap. At 600 and 900 K it is still rising at one of those limits."]}, "run_times": {"this_property": ["r²SCAN+SOC single point with band energies, 2 runs (54 atoms, 32 k-points): 35 s (bands at 15 k-points) and 55 s (bands at 27 k-points) on 16 vCPUs (AMD EPYC).", "r²SCAN+SOC single point with band energies (54 atoms, 32 k-points, bands at 38 k-points): 3.1 min on 16 vCPUs (Intel Xeon).", "BoltzTraP2, band interpolation and Boltzmann transport, 3 runs (54 atoms, 54 bands): from 37 s (30 irreducible k-points) to 46 s (54 irreducible k-points) on 4 vCPUs (AMD EPYC), summing to 2.1 min.", "BoltzTraP2, band interpolation and search for valleys (54 atoms, 54 bands, 22 irreducible k-points): 3 s on 4 vCPUs (Intel Xeon).", "Together these used 82 vCPU-minutes."]}}